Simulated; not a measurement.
{"formula": "NiPd3Zn", "space_group": "C2/c", "property": "magnetic ground state among collinear orders", "method": {"name": "r²SCAN", "program": "dft", "known_error": "On metals of V to Ni other than oxides and halides in our tests, it told rightly whether a magnet has a net moment or is an antiferromagnet in 82 of 96, made strong magnets' net moments 14% too large on average, and gave moments to 13 of 22 that have no magnetic order. Its competing phases and elements may have used any of our builds. Put on one zero, their energies agreed within 0.13 meV per atom in nine of ten, but about one magnetic run in fifty ended in another state."}, "notes": ["The moments are spins alone, and a site's is that within a sphere whose radius is about 0.4 of its atom's shortest bond.", "A label such as Pd1 counts that element's sites, in the structure's order.", "Moments that are too large can reverse the polarisation's sign, as they do in iron.", "In our tests r²SCAN made most magnetic metals' net moments too large, a few by over half. A weak moment can be several times too large, and even a large one may not be real."], "caution": "Some of these results are doubtful; see the notes after them.", "structure": {"cell": {"a": 4.48, "b": 14.137, "c": 4.472, "beta": 102.6}, "sites": [["Ni", "4e", 0, 0.1492, 0.25], ["Pd", "4e", 0, 0.5579, 0.25], ["Pd", "4e", 0, 0.7519, 0.25], ["Pd", "4e", 0, 0.9447, 0.25], ["Zn", "4e", 0, 0.3485, 0.25]], "relaxed_in": "r²SCAN", "starting_structure": "a calculated one from the Alexandria database"}, "values": {"magnetic_order": "ferromagnetic", "kind_of_order_is_decided_in_this_method": true, "net_moment_μB_per_formula_unit": 1.21, "magnetisation_T": 0.2, "site_moments_μB": {"Ni": 0.98, "Pd1": 0.1, "Pd2": 0.12, "Pd3": 0.12}, "spin_polarisation_at_fermi_level_percent": -55, "list_of_orders": [{"order": "parallel spins", "energy_meV_per_magnetic_atom": 0}, {"order": "spins opposed in none of the Ni–Ni pairs at 3.99 Å, none at 4.48 Å, all at 4.77 Å and all at 7.41 Å", "energy_meV_per_magnetic_atom": 12.6}, {"order": "spins opposed in 1/4 of the Ni–Ni pairs at 3.99 Å, 1/4 at 4.48 Å, 1/4 at 4.77 Å and half at 7.41 Å", "energy_meV_per_magnetic_atom": 18.8}, {"order": "spins opposed in all of the Ni–Ni pairs at 3.99 Å, none at 4.48 Å, none at 4.77 Å and all at 7.41 Å", "energy_meV_per_magnetic_atom": 21}]}, "ground_state": {"method": "r²SCAN", "program": "dft", "energy_above_hull_meV_per_atom": 60}, "notes_on_the_results": {"notes": ["By their coarse meshes of k-points, the list's energies can be several meV off.", "The polarisation is averaged over about 0.1 eV, and is negative since it favours the minority spin.", "This is the lowest state found from 12 collinear starts. The list's distances and energies, per Ni, are from rougher runs with fewer k-points, on the structure relaxed from parallel spins. With the two compared states relaxed and with the full k-points, the best other state lies 12.5 meV per Ni higher. The list leaves out further states, from +27 up."]}}